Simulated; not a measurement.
{"formula": "TaSe3", "space_group": "P2_1/m", "property": "lattice thermal conductivity", "of": {"temperature_K": 600}, "method": {"name": "the phonons' Boltzmann equation with three-phonon, four-phonon and isotope scattering but none by electrons, and wave-like tunnelling between branches, on forces from r²SCAN+rVV10", "program": "The DFT code, phono3py 4.13 and FourPhonon 1.3, with our own scripts for the force constants", "known_error": "In our test on six metals, against the lattice's part in published calculations that have the electrons' scattering, three came within 15% and three were about 2 to 4 times too high, and four carbides and nitrides that we checked for their high values were 4 to 9 times too high."}, "notes": ["The conductivity is a mean over directions, for the perfect lattice as it is at 0 K, whether or not that survives to this temperature.", "The force constants were fitted to the forces in 70 randomly displaced supercells, without the long-range forces of Born charges, which need a gap.", "Across weak bonds the value is the least sure: in three layered crystals, other random supercells moved it by 11 to 24%, and the ratio of the best direction to the worst by up to 37%.", "The strongest bonds set the cubic forces' share, which says little of a loosely held atom.", "The carriers' medians are weighted by the heat that each mode carries, and that of the free path needn't be the product of the other two. These medians follow whichever modes still carry the heat, so more scattering can raise them.", "The carriers' speed along a direction is only its part that way, and the figures that name no direction are of the mean.", "Branches are counted from the lowest at each wavevector.", "The phonons' mesh has 255 wavevectors, and a listed mode's share of the heat is that of all its equivalent wavevectors together. The modes nearest Γ also stand for the longer waves that the mesh misses, so their shares, and those of the lowest frequencies, depend on the mesh.", "Tunnelling between branches is in the conductivity, and is left out of the shares of the heat and of the medians.", "An element's sites are numbered in the order in which the structure lists them.", "The heat capacity and the diffusivity too are the vibrations' alone.", "The supercells' electrons are smeared by 0.2 eV, which weakens any anomaly that comes from the Fermi surface.", "Wavevectors q are in the reciprocal axes of the conventional cell.", "The values leave out spin–orbit coupling."], "structure": {"cell": {"a": 10.074, "b": 3.488, "c": 15.569, "beta": 108.06}, "sites": [["Ta", "2e", 0.0341, 0.25, 0.3823], ["Ta", "2e", 0.3346, 0.25, 0.0396], ["Ta", "2e", 0.3894, 0.25, 0.7056], ["Se", "2e", 0.123, 0.25, 0.5667], ["Se", "2e", 0.4068, 0.25, 0.2244], ["Se", "2e", 0.4623, 0.25, 0.9067], ["Se", "2e", 0.5811, 0.25, 0.4136], ["Se", "2e", 0.7567, 0.25, 0.5852], ["Se", "2e", 0.7762, 0.25, 0.2525], ["Se", "2e", 0.8249, 0.25, 0.0753], ["Se", "2e", 0.8386, 0.25, 0.9249], ["Se", "2e", 0.938, 0.25, 0.7373]], "relaxed_in": "r²SCAN+rVV10", "starting_structure": "a calculated one from the Materials Project"}, "values": {"conductivity_W_per_m_K": 2.0, "conductivity_by_axis_W_per_m_K": {"a": 0.58, "b": 4.2, "c": 1.1}, "principal_conductivities_W_per_m_K": [0.47, 1.4, 4.2], "isotopically_pure_conductivity_W_per_m_K": 2.0, "conductivity_in_100_nm_grains_W_per_m_K": 1.5, "conductivity_by_axis_within_one_100_nm_grain_W_per_m_K": {"a": 0.35, "b": 3.3, "c": 0.66}, "frequency_below_which_heat_is_carried_in_100_nm_grains_cm-1": {"50%": 47, "90%": 155}, "percent_of_heat_by_the_lowest_three_branches_in_100_nm_grains": 50, "lattice_thermal_diffusivity_mm2_per_s": 1.1, "isochoric_heat_capacity_MJ_per_m3_K": 1.88, "heat_carriers": {"median_free_path_nm": 28, "median_speed_km_per_s": 1.8, "median_lifetime_ps": 15, "percent_of_heat_capacity_that_carries_half_the_heat": 0.84}, "heat_carriers_along_the_best_direction": {"median_speed_km_per_s": 1.6, "median_lifetime_ps": 8.6, "percent_of_heat_capacity_that_carries_half_the_heat": 1.2}, "heat_carriers_along_the_worst_direction": {"median_speed_km_per_s": 1.1, "median_lifetime_ps": 39, "percent_of_heat_capacity_that_carries_half_the_heat": 0.08}, "frequency_below_which_heat_is_carried_cm-1": {"50%": 31, "90%": 112}, "percent_of_heat_by_frequency_cm-1": {"0 to 20": 23, "20 to 40": 33, "40 to 60": 15, "60 to 80": 11, "80 to 100": 6, "100 to 120": 3, "120 to 140": 1, "140 to 160": 3, "160 to 180": 3, "over 180": 4}, "percent_of_heat_by_branch": {"1": 22, "2": 22, "3": 18, "4": 4, "5": 7, "6": 2, "7 to 72": 24}, "modes_that_carry_the_most_heat": [{"branch": 3, "at": "q = (1/5, 1/17, −1/3)", "equivalent_wavevectors": 4, "frequency_cm-1": 28, "speed_km_per_s": 3.4, "lifetime_ps": 30, "percent_of_heat": 3.9}, {"branch": 3, "at": "q = (0, 1/17, 0)", "equivalent_wavevectors": 2, "frequency_cm-1": 25, "speed_km_per_s": 4.2, "lifetime_ps": 42, "percent_of_heat": 3.7}, {"branch": 2, "at": "q = (0, 0, 1/3)", "equivalent_wavevectors": 2, "frequency_cm-1": 16, "speed_km_per_s": 2.2, "lifetime_ps": 74, "percent_of_heat": 2.6}, {"branch": 2, "at": "q = (1/5, 0, 0)", "equivalent_wavevectors": 2, "frequency_cm-1": 13, "speed_km_per_s": 2.1, "lifetime_ps": 85, "percent_of_heat": 2.4}, {"branch": 2, "at": "q = (0, 1/17, 0)", "equivalent_wavevectors": 2, "frequency_cm-1": 13, "speed_km_per_s": 2.4, "lifetime_ps": 79, "percent_of_heat": 2.3}, {"branch": 3, "at": "q = (1/5, 1/17, 0)", "equivalent_wavevectors": 4, "frequency_cm-1": 30, "speed_km_per_s": 3.0, "lifetime_ps": 22, "percent_of_heat": 2.0}, {"branch": 1, "at": "q = (0, 1/17, 0)", "equivalent_wavevectors": 2, "frequency_cm-1": 9, "speed_km_per_s": 1.9, "lifetime_ps": 100, "percent_of_heat": 1.8}, {"branch": 1, "at": "q = (0, 1/17, 1/3)", "equivalent_wavevectors": 4, "frequency_cm-1": 16, "speed_km_per_s": 1.8, "lifetime_ps": 49, "percent_of_heat": 1.8}], "heat_capacity_weighted_anharmonic_linewidth_percent_of_frequency": 2.3, "cubic_forces_at_classical_thermal_displacements_percent_of_harmonic": 20, "four_phonon_percent_of_heat_carrying_phonons_scattering": 7, "tunnelling_percent_of_conductivity": 9}, "ground_state": {"method": "r²SCAN+rVV10", "program": "dft", "energy_above_hull_meV_per_atom": 11, "magnetic_order": "none"}, "notes_on_the_results": {"notes": ["The direction of the lowest principal value lies 20° from a.", "In r²SCAN+rVV10 the crystal has no gap, or one of under 0.1 eV. Heat that electrons carry, which is most of a good metal's, is left out, and so is their scattering of phonons. In our test, InAs, InSb and black phosphorus, whose calculated gaps are under 0.1 eV, came within 13% of their measured conductivities. Cu, TiC and θ-TaN came within 15% of the lattice's part in published calculations that have that scattering, but W was 4 times as high. Al was about 2 to 3.5 times as high as published even without it. TiN, HfN, TaC and NbC, which were checked for their high values, were 4 to 9 times as high as published lattice parts.", "The conductivity would be 8% higher without four-phonon scattering, and 1% lower in the relaxation-time approximation.", "Our own correction for the longest sound waves, which phono3py's mesh samples poorly, gives 13% of the conductivity.", "The grains' walls are taken to scatter every phonon. The conductivity in grains includes 0.17 W/(m K) of tunnelling, which was calculated again with the walls' scattering added to the modes' widths. The values by axis within one grain include tunnelling.", "Tunnelling isn't calculated again for the mean values without four-phonon scattering and with one isotope of each element, but is held at 0.17 W/(m K).", "By the fitted force constants, the lowest optical mode at Γ is 37 cm⁻¹, with 56% of its kinetic energy on Se (13% on Se5 and 12% on Se6) and 44% on Ta (31% on Ta3 and 13% on Ta1); and the lowest mode of the waves that double the cell, at q = (1/2, 0, 1/2), is 15 cm⁻¹, moving the atoms mostly along b, with 57% of its kinetic energy on Se and 43% on Ta (16% on Ta1 and 14% on Ta3). Under 40 cm⁻¹ the fit can be off by tens of cm⁻¹, and can hide a weak instability. A mode can be low because its atoms are heavy, so these shares needn't show which atom is held most loosely.", "A separate calculation of its harmonic spectrum, by frozen waves, found no imaginary mode at its own wavevectors.", "The remaining notes are on the crystal's structure and ground state.", "The crystal lies 11 meV per atom above another structure of this formula, one from the Materials Project in space group P2_1/m too but with its atoms arranged differently."]}, "run_times": {"this_property": ["Drawing of randomly displaced supercells: 2 s on 4 vCPUs (AMD EPYC).", "r²SCAN+rVV10 single point, 74 runs: from 54 s (72 atoms, 14 k-points) to 3.8 min (120 atoms, 24 k-points) on 16 vCPUs (AMD EPYC), summing to 2.4 h.", "phono3py and FourPhonon, phonon Boltzmann transport with three-phonon scattering and randomly sampled four-phonon processes, after a fit of force constants to given forces (24 atoms, 255 three-phonon q-points): 8.2 min on 16 vCPUs (AMD EPYC).", "Together these used 41 vCPU-hours."]}}